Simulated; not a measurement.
{"formula": "CoSO4·H2O", "space_group": "C2/c", "property": "orbital make-up of the electronic states", "method": {"name": "r²SCAN+U (U = 2.3 eV on Co), with Löwdin's projections of the states", "program": "our DFT code", "known_error": "In our tests on eleven compounds of Cr to Ni, VASP's U, which acts on other orbitals than our DFT code's, gave the d states 1 to 9 points more of the valence edge, in one made the lowest empty state another band's, and moved the d states' centre up by up to 0.4 eV and the anion's p down by up to 0.6 in the five where those were compared, while another choice of orbitals often changes a share by 10 to 60% of itself."}, "notes": ["Our DFT code projects the states on free atoms' orbitals, made orthogonal by Löwdin's method, and our own script averages over energy, so counts and shares are approximate.", "A shell's centre is the mean energy of the middle 80% of its filled states, over all its element's atoms, and its marks are the means around their 10% and 90% points. Its count includes its share of the bonds, so a formally empty shell has one too.", "What a shell has below the lowest energy that is counted, as in the 2s bands of N, O and F, is left out, so its count can be short.", "Energies are from the valence-band top, and states are counted down to −12 eV. A shell may have gaps between its marks, so its centre is a mean and needn't be a level. Weight in a distant band can pull a mark far out, and the centre too.", "The U lowers the filled states of the shell that it acts on and raises the empty ones, so these figures depend on its size.", "The shares of the highest filled and the lowest empty state are means over any states that are degenerate with them. Those within 0.3 eV can differ, since a flatter band nearby can outweigh that state.", "The rest of the states lies in shells that aren't named, such as most elements' outer s, or in no orbital, as between the atoms. Most metals' empty p shells aren't projected on, so their neighbours' counts and shares take in part of that weight.", "The remaining notes are on the crystal's structure and ground state.", "In our tests on oxides, the gap in r²SCAN with a U missed measured ones by 0.5 eV on average, and was about as often too wide as too narrow.", "r²SCAN+U can choose the wrong magnetic order, or give one to a crystal that really has none."], "caution": "The crystal's structure or ground state is in some doubt; see the notes after the results.", "structure": {"cell": {"a": 6.897, "b": 7.704, "c": 7.446, "beta": 116.34}, "sites": [["Co", "4c", 0.25, 0.25, 0], ["H", "8f", 0.0856, 0.0388, 0.7045], ["S", "4e", 0, 0.408, 0.25], ["O", "4e", 0, 0.8866, 0.25], ["O", "8f", 0.0172, 0.2987, 0.0959], ["O", "8f", 0.1962, 0.4798, 0.8428]], "relaxed_in": "r²SCAN+U (U = 2.3 eV on Co)", "starting_structure": "a measured one from the Crystallography Open Database"}, "values": {"filled_shells": {"Co 3d": {"electrons_per_atom": 7.2, "centre_eV": -2.23, "lower_mark_eV": -5.2, "upper_mark_eV": -0.2}, "H 1s": {"electrons_per_atom": 0.4, "centre_eV": -8.07, "lower_mark_eV": -9.4, "upper_mark_eV": -5.0}, "S 3p": {"electrons_per_atom": 1.2, "centre_eV": -6.78, "lower_mark_eV": -7.7, "upper_mark_eV": -3.5}, "O 2p": {"electrons_per_atom": 5.0, "centre_eV": -3.92, "lower_mark_eV": -8.0, "upper_mark_eV": -1.0}}, "shares_within_0.3_eV_of_the_valence_band_top_percent": {"Co 3d": 66, "O 2p": 33, "the rest": 1}, "shares_within_0.3_eV_of_the_conduction_band_bottom_percent": {"Co 3d": 95, "O 2p": 3, "the rest": 1}, "shares_of_the_highest_filled_state_percent": {"Co 3d": 59, "O 2p": 40, "the rest": 1}, "shares_of_the_lowest_empty_state_percent": {"Co 3d": 95, "O 2p": 2, "S 3p": 1, "the rest": 1}}, "ground_state": {"method": "r²SCAN+U", "program": "our DFT code", "energy_above_hull_meV_per_atom": 0, "magnetic_order": "antiferromagnetic"}, "notes_on_the_results": {"notes": ["The remaining notes are on the crystal's structure and ground state.", "The electrons with a U may settle in several states, and this is the lowest that a search found in this cell."]}, "run_times": {"this_property": ["Our DFT code, r²SCAN+U single point with density of states (36 atoms, 4×4×4 k-mesh, 648-point k-mesh for the density of states, spin-polarised): 84 s on 16 vCPUs (AMD EPYC)."]}}